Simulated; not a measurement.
{"formula": "La4AlSi3", "space_group": "Pmm2", "property": "a calculation that gave no result", "of": {"calculation": "magnetocrystalline anisotropy", "settings": {"functional": "r2SCAN", "self-consistent": false}}, "method": {"name": "magnetocrystalline anisotropy, for the crystal as relaxed in r²SCAN", "program": "dft"}, "notes": ["The remaining notes are on the crystal's structure and ground state.", "r²SCAN can give a metal moments that are too large, or that the real one lacks, and can choose the wrong order."], "structure": {"cell": {"a": 4.084, "b": 4.577, "c": 11.503}, "sites": [["La", "1a", 0, 0, 0], ["La", "1b", 0, 0.5, 0.4922], ["La", "1c", 0.5, 0, 0.2798], ["La", "1d", 0.5, 0.5, 0.784], ["Al", "1a", 0, 0, 0.701], ["Si", "1b", 0, 0.5, 0.2043], ["Si", "1c", 0.5, 0, 0.5684], ["Si", "1d", 0.5, 0.5, 0.0756]], "relaxed_in": "r²SCAN", "starting_structure": "a calculated one from the Alexandria database"}, "ground_state": {"method": "r²SCAN", "program": "dft", "energy_above_hull_meV_per_atom": 17, "magnetic_order": "ferrimagnetic", "kind_of_order_is_decided_in_this_method": false}, "notes_on_the_results": {"notes": ["The anisotropy is not settled, since the spins' response to spin–orbit coupling could not be solved."]}, "run_times": {"this_calculation": ["r²SCAN single point with force-theorem magnetic anisotropy, stopped by an error (8 atoms, 216 k-points, spin-polarised): 52 s on 16 vCPUs (AMD EPYC)."]}}